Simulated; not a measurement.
{"molecule": "MnOBr2", "what": "The cross section and rate for the ionisation of dibromooxomanganese by electrons, with its polarisability, in the gas", "formula": "Br2MnO", "about": "Each species is calculated as one molecule in vacuum, in its lowest form found. Molecules are chosen to fill series, and some have never been made.", "series": ["The ions of MOBr2, in the gas", "The ions of Mn(O)X2, in the gas", "The ions of MnOBrₙ, in the gas"], "method": {"structure": "The lowest form found of the neutral, a quartet, from starts that the learned potential OrbMol-v2 proposed. It was relaxed in ωB97X-D3(BJ), in PySCF.", "cross_section": "The binary-encounter-Bethe (BEB) model of Kim and Rudd (Phys. Rev. A 50, 3954), a formula with no fitted constant, on the binding and kinetic energies of Hartree–Fock orbitals from PySCF 2.15.1. Those are in def2-TZVP. The level with the largest share (82%) of the orbital that ωB97X-D3(BJ)'s ion lacks is moved to ωB97M-V's vertical ionisation energy, as is any that lies above that, and the others keep Hartree–Fock's energies, which are often too deep. The rates depend strongly on those levels, so they're rougher than the peak. It's the total over all the ions that a collision gives, but leaves out excitation followed by autoionisation. Orbitals of like energies are listed together. Atoms beyond Ne have that basis uncontracted, and SBKJC core potentials, after Huo and Kim (Chem. Phys. Lett. 319, 576). Ionisation from those cores is left out.", "on_G₀W₀'s_levels": "The same sum, on ωB97X-D3(BJ)'s orbitals in that basis, with their binding energies from PySCF's G₀W₀ (density-fitted, by analytic continuation), and with no level moved. Each estimates a band of the photoelectron spectrum, without spin–orbit coupling, though beyond about 20 eV a real band often breaks up into satellites. Levels that DFT puts deeper than 40 eV only keep DFT's energies, and are marked so. A level's make-up is Löwdin's, in the free atoms' orbitals. Each spin has levels of its own, which only roughly stand for the ion's multiplets.", "dipole_and_polarisability": "ωB97M-V without its VV10 term, in PySCF, with all electrons in x2c-TZVPPall and diffuse functions. The polarisability is the electronic part alone, from the dipole in small static fields."}, "checks_against_measurements": ["On 1 measured peak cross section of a transition metal's compound, BEB on Hartree–Fock's levels is off by 0.30 Å² (2.0%), but that is too few to judge. BEB on G₀W₀'s levels is off by 9.7%.", "The rates, and the cross sections away from the peak, aren't checked.", "On 23 measured first photoelectron bands of transition metals' compounds (mostly closed shells), G₀W₀ is off by a mean of 0.25 eV (2.6%) and at most 0.7 eV, which passes the limit of 5% that was set beforehand. Their deeper levels aren't checked.", "On 16 measured polarisabilities (of hydrides, halides, three metallocenes and OsO4), ωB97M-V is off by a mean of 0.31 Å³ (3.6%), which passes the limit of 6% that was set beforehand, as do its trends. It had no case like this one, so this counts as unchecked."], "doubts": ["Some of these results are doubtful; see the notes after them."], "vertical_ionisation_energy_eV": {"ωB97M-V": 10.68, "PBE0-D3(BJ)": 10.37, "r²SCAN-D4": 9.83, "B2GP-PLYP-D3(BJ)": 11.01, "CCSD(T)": 10.41}, "Hartree–Fock_orbitals_[binding_eV,kinetic_eV,electrons]": [[11.2, 23.0, 1], [11.4, 23.4, 1], [11.6, 18.8, 2], [11.8, 17.4, 1], [11.9, 22.2, 2], [12.1, 17.8, 1], [12.1, 23.3, 1], [12.9, 23.8, 1], [13.6, 25.4, 1], [13.8, 22.0, 1], [15.5, 87.9, 1, "moved to the ionisation energy"], [17.2, 105.2, 1], [17.9, 64.6, 1], [19.5, 77.3, 1], [20.4, 67.8, 1], [20.6, 172.5, 2], [21.0, 160.8, 1], [22.2, 156.6, 1], [28.0, 14.1, 2], [28.0, 16.7, 2], [34.4, 83.9, 1], [39.3, 89.5, 1], [65.1, 92.8, 2], [67.0, 90.8, 1], [78.3, 95.1, 3], [104.6, 50.6, 1], [115.1, 51.5, 1], [562.9, 794.5, 2]], "BEB_cross_section_Å²": {"12 eV": 0.185, "15 eV": 1.97, "20 eV": 4.73, "30 eV": 8.25, "50 eV": 11.0, "70 eV": 11.5, "100 eV": 11.1, "200 eV": 8.83, "500 eV": 5.27, "1000 eV": 3.24}, "its_peak": {"eV": 71, "Å²": 11.5}, "BEB_rate_coefficient_for_Maxwellian_electrons_m³_per_s": {"kT = 2 eV": {"value": 2.5e-16, "with_the_methods'_highest_and_lowest_ionisation_energies": [2.5e-16, 2.6e-16]}, "kT = 3 eV": {"value": 2.4e-15, "with_the_methods'_highest_and_lowest_ionisation_energies": [2.3e-15, 2.4e-15]}, "kT = 5 eV": {"value": 1.6e-14, "with_the_methods'_highest_and_lowest_ionisation_energies": [1.6e-14, 1.7e-14]}, "kT = 10 eV": {"value": 8.4e-14, "with_the_methods'_highest_and_lowest_ionisation_energies": [8.3e-14, 8.5e-14]}}, "on_G₀W₀'s_levels": {"G₀W₀_levels_[binding_eV,kinetic_eV,electrons,make-up]": [[10.8, 67.4, 1, "61% Br 4p, 25% O 2p"], [10.9, 23.8, 1, "93% Br 4p"], [10.9, 36.6, 1, "94% Br 4p"], [11.0, 21.4, 1, "95% Br 4p"], [11.4, 18.8, 1, "96% Br 4p"], [11.4, 24.4, 1, "90% Br 4p"], [11.5, 28.9, 1, "83% Br 4p"], [11.7, 20.4, 1, "92% Br 4p"], [12.1, 68.5, 1, "44% O 2p, 38% Br 4p"], [12.3, 29.0, 2, "81% Br 4p"], [12.4, 47.9, 1, "65% Br 4p"], [13.2, 28.0, 1, "78% Br 4p"], [13.7, 71.6, 1, "79% O 2p, 20% Mn 3d"], [14.2, 160.8, 1, "93% Mn 3d"], [14.4, 139.9, 1, "78% Mn 3d"], [14.6, 71.4, 1, "73% O 2p, 22% Mn 3d"], [14.9, 87.6, 1, "72% O 2p, 21% Mn 3d"], [15.1, 110.5, 2, "54% Mn 3d, 35% O 2p"], [15.6, 130.0, 1, "69% Mn 3d, 30% O 2p"], [24.3, 15.1, 4, "94% Br 4s"], [29.3, 87.0, 1, "85% O 2s"], [30.0, 87.9, 1, "87% O 2s"], [59.4, 93.0, 2, "100% Mn 3p", "DFT's"], [60.9, 91.6, 1, "97% Mn 3p", "DFT's"], [64.4, 94.3, 3, "99% Mn 3p", "DFT's"], [92.7, 50.5, 1, "98% Mn 3s", "DFT's"], [97.0, 51.1, 1, "98% Mn 3s", "DFT's"], [525.4, 793.9, 2, "100% O 1s", "DFT's"]], "BEB_cross_section_Å²": {"12 eV": 0.328, "15 eV": 2.14, "20 eV": 5.17, "30 eV": 8.99, "50 eV": 12.0, "70 eV": 12.6, "100 eV": 12.3, "200 eV": 9.95, "500 eV": 6.0, "1000 eV": 3.68}, "its_peak": {"eV": 74, "Å²": 12.6}, "BEB_rate_coefficient_for_Maxwellian_electrons_m³_per_s": {"kT = 2 eV": 2.9e-16, "kT = 3 eV": 2.6e-15, "kT = 5 eV": 1.8e-14, "kT = 10 eV": 9.1e-14}, "agreement": "Its first level, at 10.81 eV, is 1% above ωB97M-V's vertical ionisation energy without its spin–orbit shift. Its peak is 10% above that on Hartree–Fock's levels, and its rate at kT = 3 eV is 12% above theirs."}, "in_ωB97M-V": {"dipole_moment_D": 0.27, "mean_polarisability_Å³": 12.0}, "atoms_in_ωB97X-D3(BJ)_Å": "Mn 0.000 0.000 0.000; O -0.368 0.590 -1.389; Br -1.619 -0.006 1.577; Br 2.110 -0.766 0.264", "notes_on_the_results": {"doubts": ["In the reference determinant of CCSD(T), MnOBr2 is a mixture of spins (⟨S²⟩ is 4.36, against 3.75 for a pure quartet), which makes CCSD(T) and B2GP-PLYP-D3(BJ) less sure.", "In ωB97M-V, MnOBr2⁺ at the neutral's structure is a mixture of spins (⟨S²⟩ is 2.51, against 2.00 for a pure triplet), and no energy is corrected for that.", "In B2GP-PLYP-D3(BJ), MnOBr2⁺ at the neutral's structure slid away from the electronic state that it started in."]}, "run_times": ["ωB97X-D3(BJ) relaxations of a neutral species, with its vibrations, and its single points in four functionals and with spin–orbit coupling, and its ions at that structure, its Hartree–Fock orbitals and its dipole in small fields, in PySCF (4 atoms): 1,293 s on 4 vCPUs (AMD EPYC).", "ωB97X-D3(BJ) single points of a neutral and its cation, with the neutral's Hartree–Fock orbitals and G0W0 levels, in PySCF (4 atoms): 272 s on 4 vCPUs (Intel Xeon)."]}